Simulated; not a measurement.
{"formula": "Ti3Si", "space_group": "Cmcm", "property": "altermagnetism and spin splitting", "method": {"name": "r²SCAN", "program": "dft", "known_error": "Its classing of a given order agreed with a second analysis for all 137 antiferromagnets in our tests, so it is as sure as the calculated order and structure."}, "caution": "The crystal's structure or ground state is in some doubt; see the notes after the results.", "structure": {"cell": {"a": 5.926, "b": 9.376, "c": 4.479}, "sites": [["Ti", "4c", 0, 0.1457, 0.25], ["Ti", "8g", 0.2297, 0.4032, 0.25], ["Si", "4c", 0, 0.6689, 0.25]], "relaxed_in": "r²SCAN", "starting_structure": "a calculated one from the Open Quantum Materials Database"}, "values": {"is_altermagnet": false, "largest_spin_moment_within_a_sphere_μB": 0.63}, "ground_state": {"method": "r²SCAN", "program": "dft", "energy_above_hull_meV_per_atom": 47, "magnetic_order": "antiferromagnetic"}, "notes_on_the_results": {"notes": ["In the calculated order, spins are parallel out to 3.53 Å, and opposed in all of the Ti1–Ti1 pairs at 4.20 Å and in none at 4.48 Å. That leaves out the Ti atoms with smaller moments. An element's sites are numbered as they come in the structure. The real crystal's pattern can be another.", "It isn't an altermagnet, since a translation takes one spin's atoms to the other's, which makes the two spins' bands the same at every k-point. None of the orders that were searched is one.", "The remaining notes are on the crystal's structure and ground state.", "Another structure of this formula, one from the Materials Project in space group P4_2/n, lies 39 meV per atom below the crystal.", "Only some starts reach its moments, and DFT often gives such a metal moments that the real one lacks, so this one's may not be real."]}}